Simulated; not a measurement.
{"formula": "Rb3GaCl6", "space_group": "Cmc2_1", "property": "orbital make-up of the electronic states", "method": {"name": "r²SCAN+rVV10, with Löwdin's projections of the states", "program": "our DFT code", "known_error": "In our tests on 61 crystals, our DFT code and VASP agreed within 0.05 eV on a centre and 1 point on a share nine times in ten, but another choice of orbitals often changes a share by 10 to 60% of itself, and typically moves a centre by 0.1 eV, or by 0.3 for an early metal's d and 0.7 for a metal's p."}, "notes": ["Our DFT code projects the states on free atoms' orbitals, made orthogonal by Löwdin's method, and our own script averages over energy, so counts and shares are approximate.", "A shell's centre is the mean energy of the middle 80% of its filled states, over all its element's atoms, and its marks are the means around their 10% and 90% points. Its count includes its share of the bonds, so a formally empty shell has one too.", "Energies are from the valence-band top, and states are counted down to −17 eV. A shell may have gaps between its marks, so its centre is a mean and needn't be a level. Weight in a distant band can pull a mark far out, and the centre too.", "The shares of the highest filled and the lowest empty state are means over any states that are degenerate with them. Those within 0.3 eV can differ, since a flatter band nearby can outweigh that state.", "The rest of the states lies in shells that aren't named, such as most elements' outer s, or in no orbital, as between the atoms. At the lowest empty state it is so large that the named shells are a poor description. Most metals' empty p shells aren't projected on, so their neighbours' counts and shares take in part of that weight.", "These states are calculated without spin–orbit coupling, which would split Rb 4p.", "The remaining notes are on the crystal's structure and ground state.", "The gap of a halide in r²SCAN+rVV10 is typically 25 to 35% too narrow, by our tests."], "caution": "The crystal's structure or ground state is in some doubt; see the notes after the results.", "structure": {"cell": {"a": 13.723, "b": 12.418, "c": 7.512}, "sites": [["Rb", "4a", 0, -0.0033, 0], ["Rb", "8b", 0.1871, 0.3805, 0.1019], ["Ga", "4a", 0, 0.2913, 0.6832], ["Cl", "4a", 0, 0.284, 0.3957], ["Cl", "4a", 0, 0.455, 0.7894], ["Cl", "8b", 0.1216, 0.2014, 0.7964], ["Cl", "8b", 0.1855, 0.086, 0.2425]], "relaxed_in": "r²SCAN+rVV10", "starting_structure": "a calculated one from the Alexandria database"}, "values": {"filled_shells": {"Rb 4p": {"electrons_per_atom": 6.0, "centre_eV": -9.13, "lower_mark_eV": -9.3, "upper_mark_eV": -8.9}, "Ga 4s": {"electrons_per_atom": 0.8, "centre_eV": -8.97, "lower_mark_eV": -15.8, "upper_mark_eV": -6.4}, "Ga 4p": {"electrons_per_atom": 1.5, "centre_eV": null, "lower_mark_eV": null, "upper_mark_eV": -3.6}, "Cl 3p": {"electrons_per_atom": 5.6, "centre_eV": -1.85, "lower_mark_eV": -4.3, "upper_mark_eV": -0.1}}, "shares_within_0.3_eV_of_the_valence_band_top_percent": {"Cl 3p": 97, "the rest": 2}, "shares_within_0.3_eV_of_the_conduction_band_bottom_percent": {"Ga 4s": 38, "Cl 3p": 29, "Ga 4p": 1, "the rest": 32}, "shares_of_the_highest_filled_state_percent": {"Cl 3p": 99, "the rest": 1}, "shares_of_the_lowest_empty_state_percent": {"Ga 4s": 30, "Cl 3p": 22, "Ga 4p": 1, "the rest": 48}}, "ground_state": {"method": "r²SCAN+rVV10", "program": "our DFT code", "energy_above_hull_meV_per_atom": 73, "magnetic_order": "none"}, "notes_on_the_results": {"notes": ["Part of Ga 4p lies far down, among the s bands, which pull its lower mark down to −15.8 eV, and can pull its centre too, which comes out at −8.04 eV, so neither is given as a value.", "The highest energy at which Rb 4p holds most of the states is −8.81 eV, and the next band begins 2.30 eV above that.", "The remaining notes are on the crystal's structure and ground state.", "The crystal's relaxation moved far from the starting structure."]}, "run_times": {"this_property": ["Our DFT code, r²SCAN+rVV10 single point with density of states (20 atoms, 36 k-points, 288-point k-mesh for the density of states): 1.9 min on 16 vCPUs (Intel Xeon)."]}}